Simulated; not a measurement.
{"formula": "ZrFe2Zn20", "space_group": "Fd-3m", "property": "magnetic moments under pressure", "method": {"name": "r²SCAN, from cells of slightly less and more volume with the shape and atoms relaxed, at 0 K", "program": "dft", "known_error": "In our tests of r²SCAN on three strongly magnetic metals, the net moment's fall with pressure was within 12% of the measured one in two of them, but three times too small in YFe₂, and in 29 crystals whose d ln m/d ln V was 1 or more, another meta-GGA found no magnetic order in half, and typically differed by a factor of two in the rest."}, "notes": ["The remaining notes are on the crystal's structure and ground state.", "r²SCAN can give a metal moments that are too large, or that the real one lacks, and can choose the wrong order."], "caution": "The crystal's structure or ground state is in some doubt; see the notes after the results.", "values": {"log_moment_slope_with_log_volume": 2.11, "hydrostatic_bulk_modulus_GPa": 103}, "structure": {"origin_choice": 2, "cell": {"a": 13.786}, "sites": [["Zr", "8a", 0.125, 0.125, 0.125], ["Fe", "16d", 0.5, 0.5, 0.5], ["Zn", "16c", 0, 0, 0], ["Zn", "48f", 0.4888, 0.125, 0.125], ["Zn", "96g", 0.0596, 0.0596, 0.3245]], "relaxed_in": "r²SCAN", "starting_structure": "a calculated one from the Materials Project"}, "ground_state": {"method": "r²SCAN", "program": "dft", "energy_above_hull_meV_per_atom": 0, "magnetic_order": "ferromagnetic", "kind_of_order_is_decided_in_this_method": false}, "notes_on_the_results": {"notes": ["With 2% less and more volume (steps of 0.02 in ln V), and the shape and atoms relaxed, in the same magnetic order, the pressure changes by +2.17 and −1.96 GPa, which is a bulk modulus of 103 GPa.", "The integral of the spin density's size, which is 0.26 μB per atom, changes by −4.28% when squeezed and by +4.17% when stretched, so d ln m/d ln V is 2.11. The net moment changes by −0.120 and +0.134 μB per formula unit.", "The remaining notes are on the crystal's structure and ground state.", "The magnetic order is undecided, since the lowest states are too close to rank with confidence."]}, "run_times": {"this_property": ["r²SCAN relaxation in a fixed cell, 3 runs (46 atoms, 5×5×5 k-mesh, spin-polarised, 3 steps): 67 to 79 s each on 16 vCPUs (AMD EPYC), summing to 3.6 min."]}}